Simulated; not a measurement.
{"formula": "MgV2O4", "space_group": "I4_1/a", "property": "magnetic ordering temperature, exchange couplings and magnons", "method": {"name": "r²SCAN+U (U = 1 eV on V) fit to collinear orders' energies, with a classical Monte Carlo", "program": "The DFT code and UppASD 6.0.2", "known_error": "On oxides and fluorides with a U it was mostly too low, and came within a quarter of the measured ordering temperature for 7 of 9 in our first test but only 1 of 11 in a second, where it gave 0.1 to 2 times the measured one, and it was far too high for a ferromagnetic iodide."}, "notes": ["The couplings are from the energies of collinear orders, with the relaxed crystal held. 23 runs were made, in cells of up to 56 atoms. The k-meshes have 16 to 36 points.", "The magnons are from linear spin-wave theory without anisotropy.", "The Curie–Weiss temperature is much rougher than an ordering temperature, and can have the wrong sign where couplings compete.", "A coupling's neighbours are the number of such pairs that an atom of its first site has, on average.", "With the same couplings, quantum spins S would have mean-field and Curie–Weiss temperatures (S + 1)/S times as large as these classical ones.", "With a U the couplings and magnons may still be too strong. Classical spins order too low, which can hide that in the temperature.", "The remaining notes are on the crystal's structure and ground state.", "In our tests on oxides, the gap in r²SCAN with a U missed measured ones by 0.5 eV on average, and was about as often too wide as too narrow.", "r²SCAN+U can choose the wrong magnetic order, or give one to a crystal that really has none.", "With a U, an order of the d orbitals can distort a crystal far more than it really does."], "structure": {"origin_choice": 2, "cell": {"a": 5.991, "c": 8.342}, "sites": [["Mg", "4a", 0, 0.25, 0.125], ["V", "8d", 0, 0, 0.5], ["O", "16f", 0.0083, 0.0189, 0.7396]], "relaxed_in": "r²SCAN+U (U = 1 eV on V)", "starting_structure": "a measured one from the Crystallography Open Database"}, "values": {"neel_temperature_K": 60, "mean_field_temperature_K": 167, "curie_weiss_temperature_K": -59, "model_keeps_the_order": true, "magnon_bandwidth_meV": 57, "fastest_magnon_speed_km_per_s": 11, "slowest_magnon_speed_km_per_s": 6.9, "mean_spins_with_what_they_induce_μB": {"V": 2.0}, "chief_couplings": [{"pair": "V–V", "distance_Å": 2.96, "neighbours": 2, "spins": "parallel", "J_meV": 7.0}, {"pair": "V–V", "distance_Å": 2.99, "neighbours": 2, "spins": "opposed", "J_meV": -19.6}, {"pair": "V–V", "distance_Å": 2.99, "neighbours": 2, "spins": "opposed", "J_meV": 7.0}, {"pair": "V–V", "distance_Å": 5.95, "neighbours": 2, "spins": "opposed", "J_meV": -2.0}]}, "measured": ["The measured magnetic order is antiferromagnetic, k = (0, 0, 1), by neutron diffraction, on a single crystal, at low temperature (Wheeler et al., arXiv:1009.0429, 2010).", "The measured Néel temperature is 42 K, by neutron diffraction, on a single crystal (Wheeler et al., arXiv:1009.0429, 2010).", "A real order can be non-collinear, or repeat over a longer distance than any of the few arrangements that are calculated.", "Measured on MgV2O4 (spinel, Fd-3m): Curie-Weiss temperature -750 K (approximate value).", "Measured on MgV2O4 (spinel, Fd-3m): Curie-Weiss temperature -600 K.", "Measured on MgV2O4 (Fd-3m): Néel temperature 45 K."], "ground_state": {"method": "r²SCAN+U", "program": "dft", "energy_above_hull_meV_per_atom": 0, "magnetic_order": "antiferromagnetic"}, "notes_on_the_results": {"notes": ["They are fitted to E = −Σ J e·e over pairs of unit vectors, so a positive J favours parallel spins. There are 14 couplings, out to 6.7 Å, which take in those of longer bonds. Of the couplings, 11 are too small to tell from none, and taken as none. The fit misses the energies by 0.46 meV per spin, where those energies span 58 meV per spin.", "All of one atom's couplings add up to: V +43.1 meV. In such a sum each counts as positive where it favours this order. In the model, parallel spins lie 29 meV per spin above this order, with the structure held.", "In the model this order is stable against every small turn, so no spiral, canting or other order lies lower.", "The remaining notes are on the crystal's structure and ground state.", "The crystal's relaxation began in space group Fd-3m with 14 atoms in the primitive cell, and didn't keep that symmetry."]}, "run_times": {"this_property": ["r²SCAN+U single point, 2 runs (28 atoms, 36 k-points, spin-polarised): 95 s to 2.3 min each on 4 vCPUs.", "r²SCAN+U single point, 21 runs (spin-polarised): from 35 s (28 atoms, 36 k-points) to 22 min (56 atoms, 16 k-points) on 16 vCPUs, summing to 54 min.", "UppASD, classical Heisenberg Monte Carlo temperature scan with the model's ground state and spin waves (8 spins and 32 couplings per cell, supercells of some thousands of spins): 29 s on 16 vCPUs (Intel Xeon).", "Together these used 15 vCPU-hours."]}}